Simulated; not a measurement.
{"formula": "AgAuF3", "space_group": "P2_1/c", "property": "band gap", "method": {"name": "HSE06, without phonons or spin–orbit coupling, but for the values that name the coupling", "program": "dft", "known_error": "In our one test on a compound with trivalent Cu, Ag or Au, the mixed-valent AgO, HSE06's gap was a few tenths of an eV narrower than the measured one, though it often overstates other metals' gaps between d levels."}, "notes": ["HSE06's band edges were sought on its k-mesh, at points where the ground state's bands lie at or near their edges, and where its own levels pointed to a narrower gap. So a place that symmetry doesn't fix is usually taken from those bands, and is only rough.", "The change that spin–orbit coupling makes to the gap is from HSE06 made self-consistent with it.", "Coordinates of k are in the reciprocal axes of the conventional cell."], "values": {"band_gap_eV": 2.07, "gap_type": "indirect", "valence_top_at": "near k = (0, 0.43, 0)", "conduction_bottom_at": "zone-boundary point k = (0.5, 0, 0)", "least_direct_gap_eV": 2.22, "least_direct_gap_at": "zone-boundary point k = (0.5, 0, 0)", "band_gap_with_spin_orbit_eV": 2.06, "least_direct_gap_with_spin_orbit_eV": 2.2}, "structure": {"cell": {"a": 6.719, "b": 3.324, "c": 13.888, "beta": 107.95}, "sites": [["Ag", "4e", 0.1261, 0.1409, 0.1464], ["Au", "4e", 0.3853, 0.1817, 0.4218], ["F", "4e", 0.1481, 0.2363, 0.4757], ["F", "4e", 0.1873, 0.0044, 0.7984], ["F", "4e", 0.3944, 0.6389, 0.1427]], "relaxed_in": "r²SCAN", "starting_structure": "a calculated one from the Alexandria database"}, "ground_state": {"method": "r²SCAN", "program": "dft", "energy_above_hull_meV_per_atom": 39, "band_gap_eV": 1.02, "band_gap_with_spin_orbit_eV": 0.98, "magnetic_order": "none"}, "notes_on_the_results": {"notes": ["In hindsight, the test on AgO probably shows no error of HSE06's."]}, "run_times": {"this_property": ["HSE06 single point with band energies, 2 runs (20 atoms): 17 s (15 k-points, bands at 3 k-points) and 45 s (56 k-points, bands at 6 k-points) on 16 vCPUs (AMD EPYC).", "HSE06+SOC single point with band energies (20 atoms, 15 k-points, bands at 3 k-points): 71 s on 32 vCPUs (AMD EPYC).", "Together these used 54 vCPU-minutes."]}}